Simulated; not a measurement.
{"material": "amorphous SiO₂/largely crystalline HfO₂ with an oxide layer of 50% V and 50% Y", "family": "dipole layers between amorphous silica and largely crystalline hafnia", "design": {"dopant": "V", "codopant": "Y", "share": 50}, "added_cations_1e14_per_cm2": {"V": 3.63, "Y": 3.63}, "method": "Learned potentials made this structure. NEP89 quenched the two films, and PET-MAD relaxed them, and then, with every mass set to 25 u, melted the middle of the stack at 5000 K, held it at 3200 K for 4.5 ps, cooled it to 1400 K in 9 ps and then to 100 K, and relaxed it. r²SCAN at 500 eV (PAW, Γ point, dipole correction) then relaxed it for up to 12 steps, towards 0.12 eV/Å. Atoms tagged 0 stayed where the potentials put them, and those tagged 2 moved as one body. The undoped stacks' and crystalline oxides' values were calculated beforehand in the DFT code, with the same PAW files. A threshold shift is the vacuum step of a blank, which is the same stack with a layer of HfO₂, less this stack's.", "check_against_measurements": "This method missed its check: for six elements, differences between mean shifts were 0.32 V off, where 0.25 was allowed and predicting no change gives 0.44. That supports a large change's direction, and not its size. The other quantities are unchecked. No measured shift was compared for V. Measured with Y alone, in other stacks: −0.14 V for 0.1 nm of its oxide, and −0.22 V for 0.7 nm (Zheng et al., IEEE Transactions on Electron Devices, 2022).", "limits": "There is no silicon channel, gate metal or fixed charge, and the layer was put at the interface by hand. The potentials have no explicit long-range electrostatics. PET-MAD's energies favour large dipoles more than r²SCAN's do, so it probably exaggerates differences between layers. The slab's free faces can set its gap. The melt's height is fixed by an assumed volume for each oxide, which the added thickness mostly repeats.", "note": "This is one small glass. Its step scatters from glass to glass by 0.6 to 1.2 V, depending on the layer, so only the mean of many is a prediction. A state's shares are as the DFT code divides it among the atoms, and another division would give other shares.", "zero_of_the_shifts": "The blank only adds HfO₂ to HfO₂, which should shift nothing, yet its vacuum step lies 0.26 ± 0.05 V from that of the stack with no layer, for an unknown cause. So the zero of these shifts is unsure by about that much, and those from the blank were mostly more negative than the measured ones. This layer's mean shift is negative from the blank and positive from the stack with no layer, so the calculation doesn't show which way it moves a threshold.", "threshold_shift_of_all_cells_V": {"mean": -0.261, "standard_error": 0.068, "cells": 127, "mean_from_the_stack_with_no_layer": 0.007}, "r2SCAN": {"vacuum_step_hafnia_less_silica_eV": -0.284, "slab_gap_eV": 2.15, "highest_filled_state_shares": {"O": 0.96, "Si": 0.0, "Hf": 0.04, "V": 0.0, "Y": 0.0}, "lowest_empty_state_shares": {"O": 0.26, "Si": 0.02, "Hf": 0.0, "V": 0.71, "Y": 0.01}, "threshold_shift_V": -1.356, "largest_force_left_eV_per_angstrom": 0.119, "dopants": {"V": {"effective_coordination_number": 3.77, "oxygen_bond_angstrom": 1.718, "share_of_its_oxygens_on_Si": 0.19, "share_of_its_oxygens_on_Hf": 0.62}, "Y": {"effective_coordination_number": 4.95, "oxygen_bond_angstrom": 2.237, "share_of_its_oxygens_on_Si": 0.47, "share_of_its_oxygens_on_Hf": 0.53}}, "Si_O_Si_bridges": 41, "oxygens_on_one_Si": 14, "O_O_bonds": 0}, "HSE06_on_that_structure": {"vacuum_step_hafnia_less_silica_eV": -0.342, "slab_gap_eV": 3.382}, "structure_from_the_learned_potentials": {"cell_angstrom": [10.5, 10.5, 29.0], "elements": "O O Si O Si O Si O O O O Si O Si O O Si O O O O O O Si O O O O Si O O O Si Si Si O O Si O O Si O Si O O Si Si O O Si O Si Si O Si Si O O O O O O O O O O O Si O O Si Si O O Hf Hf O O O Hf Hf O O O O Hf Hf O Hf O Hf Hf O O O O O O O Hf Hf O O O O O O O O O Hf Hf O O O Hf Hf O O Hf O Hf O O O O Hf O Hf Hf O Hf Hf O O O O O Hf O Hf O O O O V O Y O O O O V O O V O Y O O O O V O Y O Y O", "tags": "000011001110110101010000001100001000010110110011101011110100011001001010111221221112122122212111212211112111122112121222212221112221122212121221111111111111111111111111", "positions_angstrom": [[2.664, 7.051, 7.266], [5.564, 3.476, 7.738], [6.219, 0.589, 6.768], [2.446, 10.055, 8.678], [5.154, 6.033, 13.624], [7.48, 9.992, 10.003], [6.163, 3.412, 6.237], [1.375, 8.033, 5.233], [3.802, 10.053, 14.108], [6.702, 6.66, 9.853], [9.749, 8.117, 12.056], [8.824, 4.387, 7.055], [5.135, 6.198, 11.969], [4.375, 2.03, 11.235], [7.292, 1.156, 7.88], [0.763, 6.051, 11.135], [5.41, 6.345, 5.744], [4.092, 7.027, 9.658], [6.736, 7.254, 5.434], [9.862, 0.042, 9.158], [0.376, 8.959, 7.485], [8.032, 5.595, 7.735], [9.531, 3.603, 8.295], [0.558, 3.048, 8.317], [3.46, 4.846, 8.316], [6.916, 9.828, 6.033], [4.743, 2.669, 12.72], [5.441, 0.827, 10.969], [0.179, 8.973, 5.886], [4.008, 6.889, 5.05], [3.392, 2.081, 8.338], [5.607, 4.732, 5.42], [0.584, 4.372, 11.07], [7.649, 8.38, 6.225], [3.836, 6.4, 8.193], [9.908, 4.815, 5.915], [5.872, 1.86, 5.771], [2.367, 9.328, 14.102], [5.21, 6.528, 7.342], [0.859, 8.518, 10.027], [8.885, 2.521, 11.58], [7.77, 8.082, 7.836], [5.379, 7.133, 10.672], [9.295, 6.895, 9.659], [9.162, 8.438, 5.588], [3.307, 0.58, 7.715], [7.925, 6.804, 8.809], [1.183, 10.219, 13.425], [9.541, 3.999, 11.349], [0.934, 4.253, 5.809], [3.649, 5.517, 14.035], [4.21, 3.451, 8.601], [8.288, 0.644, 9.18], [7.131, 10.08, 12.668], [0.781, 9.643, 8.868], [6.388, 10.038, 11.206], [0.987, 2.714, 5.188], [4.593, 3.261, 10.178], [1.383, 4.032, 7.338], [1.86, 5.415, 5.176], [4.829, 0.07, 7.464], [1.072, 3.42, 9.82], [8.386, 1.935, 10.159], [2.594, 0.757, 6.26], [7.766, 3.491, 6.256], [7.573, 2.762, 12.504], [0.278, 0.039, 5.38], [2.464, 6.873, 5.646], [5.511, 8.676, 11.147], [0.528, 1.597, 7.569], [10.351, 7.458, 10.75], [1.073, 1.298, 6.039], [10.191, 3.37, 20.297], [0.477, 2.875, 17.653], [1.884, 5.963, 13.298], [2.378, 8.61, 23.53], [0.908, 8.614, 22.136], [8.904, 1.591, 18.756], [8.878, 8.622, 21.929], [2.38, 1.609, 23.529], [0.764, 6.656, 18.553], [8.814, 8.946, 15.153], [2.106, 6.738, 19.988], [1.232, 10.362, 23.95], [2.315, 2.716, 19.433], [2.379, 5.107, 23.527], [10.296, 3.36, 22.414], [6.734, 5.299, 19.272], [7.632, 5.112, 23.514], [3.677, 6.859, 23.9], [5.042, 6.861, 22.424], [0.562, 1.641, 19.405], [3.676, 10.36, 23.905], [6.14, 1.316, 18.8], [4.862, 3.461, 20.282], [10.106, 7.402, 16.84], [8.879, 1.611, 21.932], [6.395, 9.33, 16.631], [0.911, 5.109, 22.131], [5.04, 10.361, 22.426], [3.114, 8.4, 19.926], [6.295, 1.912, 14.76], [1.677, 2.497, 15.331], [0.464, 5.755, 14.518], [3.624, 8.615, 21.944], [1.438, 5.407, 17.165], [9.771, 6.938, 20.121], [9.594, 5.215, 18.201], [4.81, 10.219, 20.309], [6.154, 8.612, 22.13], [5.043, 3.36, 22.423], [8.7, 4.776, 19.871], [10.275, 10.357, 20.293], [6.156, 1.609, 22.137], [4.757, 6.882, 20.256], [10.297, 6.861, 22.412], [9.845, 5.373, 16.132], [8.929, 6.864, 23.882], [6.486, 10.359, 23.948], [7.631, 8.612, 23.515], [8.882, 5.113, 21.929], [8.94, 8.884, 19.827], [1.232, 3.361, 23.95], [8.927, 10.364, 23.892], [3.628, 1.608, 21.943], [9.082, 9.438, 17.87], [10.427, 9.459, 16.433], [4.157, 8.895, 18.212], [7.634, 1.61, 23.52], [10.294, 10.364, 22.417], [3.676, 3.356, 23.899], [6.038, 9.646, 18.662], [2.686, 10.187, 17.518], [6.156, 5.112, 22.129], [6.487, 3.364, 23.945], [1.234, 6.858, 23.945], [1.935, 9.288, 15.731], [8.927, 3.362, 23.885], [7.935, 7.909, 16.738], [3.628, 5.107, 21.943], [4.001, 1.593, 19.722], [0.91, 1.612, 22.135], [6.488, 6.863, 23.943], [7.264, 8.024, 18.771], [7.474, 10.24, 20.179], [0.149, 2.169, 16.067], [6.103, 4.723, 14.022], [5.839, 9.537, 14.476], [3.718, 1.396, 17.635], [8.012, 6.096, 16.023], [9.947, 1.537, 12.318], [1.544, 4.047, 12.334], [5.084, 5.191, 19.631], [4.254, 4.996, 18.22], [1.51, 8.553, 18.3], [6.222, 3.019, 13.581], [2.423, 0.107, 19.581], [2.594, 3.609, 17.407], [7.512, 3.161, 20.315], [2.888, 1.498, 11.39], [5.648, 7.415, 14.277], [10.013, 0.705, 15.309], [7.613, 1.563, 19.765], [0.804, 0.539, 17.49], [9.408, 9.909, 13.195], [2.285, 7.88, 13.408], [1.624, 1.834, 13.011], [9.596, 3.384, 15.526]]}, "structure_after_r2SCAN": {"cell_angstrom": [10.5, 10.5, 29.0], "elements": "O O Si O Si O Si O O O O Si O Si O O Si O O O O O O Si O O O O Si O O O Si Si Si O O Si O O Si O Si O O Si Si O O Si O Si Si O Si Si O O O O O O O O O O O Si O O Si Si O O Hf Hf O O O Hf Hf O O O O Hf Hf O Hf O Hf Hf O O O O O O O Hf Hf O O O O O O O O O Hf Hf O O O Hf Hf O O Hf O Hf O O O O Hf O Hf Hf O Hf Hf O O O O O Hf O Hf O O O O V O Y O O O O V O O V O Y O O O O V O Y O Y O", "tags": "000011001110110101010000001100001000010110110011101011110100011001001010111221221112122122212111212211112111122112121222212221112221122212121221111111111111111111111111", "positions_angstrom": [[2.664, 7.051, 7.266], [5.564, 3.476, 7.738], [6.219, 0.589, 6.768], [2.446, 10.055, 8.678], [5.16, 6.04, 13.657], [7.505, 9.971, 9.956], [6.163, 3.412, 6.237], [1.375, 8.033, 5.233], [3.598, 9.911, 14.003], [6.726, 6.678, 9.869], [9.656, 8.022, 11.954], [8.824, 4.387, 7.055], [5.177, 6.278, 12.014], [4.34, 1.996, 11.128], [7.292, 1.156, 7.88], [0.771, 6.004, 11.056], [5.41, 6.345, 5.744], [4.101, 7.002, 9.666], [6.736, 7.254, 5.434], [9.882, 0.052, 9.165], [0.376, 8.959, 7.485], [8.032, 5.595, 7.735], [9.531, 3.603, 8.295], [0.558, 3.048, 8.317], [3.46, 4.846, 8.316], [6.916, 9.828, 6.033], [4.674, 2.518, 12.662], [5.421, 0.84, 10.76], [0.179, 8.973, 5.886], [4.008, 6.889, 5.05], [3.392, 2.081, 8.338], [5.607, 4.732, 5.42], [0.563, 4.348, 11.042], [7.649, 8.38, 6.225], [3.836, 6.4, 8.193], [9.908, 4.815, 5.915], [5.872, 1.86, 5.771], [2.175, 9.167, 13.776], [5.21, 6.528, 7.342], [0.871, 8.494, 10.008], [8.825, 2.533, 11.535], [7.77, 8.082, 7.836], [5.387, 7.146, 10.669], [9.345, 6.848, 9.567], [9.162, 8.438, 5.588], [3.307, 0.58, 7.715], [7.934, 6.802, 8.802], [1.067, 10.128, 13.085], [9.517, 3.999, 11.328], [0.934, 4.253, 5.809], [3.628, 5.654, 14.065], [4.21, 3.451, 8.601], [8.305, 0.645, 9.154], [7.034, 10.16, 12.566], [0.792, 9.634, 8.87], [6.352, 10.066, 11.091], [0.987, 2.714, 5.188], [4.584, 3.303, 10.177], [1.383, 4.032, 7.338], [1.86, 5.415, 5.176], [4.829, 0.07, 7.464], [1.064, 3.373, 9.82], [8.345, 1.953, 10.106], [2.594, 0.757, 6.26], [7.766, 3.491, 6.256], [7.484, 2.771, 12.425], [0.278, 0.039, 5.38], [2.464, 6.873, 5.646], [5.474, 8.708, 11.086], [0.528, 1.597, 7.569], [10.363, 7.41, 10.691], [1.073, 1.298, 6.039], [9.906, 2.854, 19.894], [0.084, 2.418, 17.287], [1.872, 5.908, 13.202], [2.058, 8.062, 23.119], [0.588, 8.065, 21.725], [8.585, 1.109, 18.494], [8.558, 8.073, 21.518], [2.06, 1.06, 23.118], [0.478, 6.196, 18.188], [8.6, 8.627, 14.812], [1.796, 6.302, 19.623], [0.912, 9.814, 23.54], [2.0, 2.161, 19.046], [2.059, 4.558, 23.116], [9.976, 2.812, 22.003], [6.486, 4.762, 18.84], [7.313, 4.564, 23.103], [3.357, 6.311, 23.489], [4.722, 6.313, 22.013], [0.256, 1.081, 19.047], [3.356, 9.812, 23.494], [5.862, 0.852, 18.571], [4.554, 2.954, 19.867], [9.685, 7.013, 16.619], [8.559, 1.063, 21.521], [6.176, 9.215, 16.326], [0.591, 4.561, 21.72], [4.72, 9.812, 22.016], [2.847, 7.943, 19.502], [6.212, 1.825, 14.698], [1.525, 2.12, 15.084], [0.373, 5.773, 14.319], [3.304, 8.066, 21.533], [1.184, 4.946, 16.826], [9.443, 6.372, 19.722], [9.305, 4.702, 17.743], [4.501, 9.669, 19.923], [5.834, 8.064, 21.72], [4.723, 2.812, 22.013], [8.446, 4.271, 19.446], [9.981, 9.79, 19.89], [5.836, 1.061, 21.726], [4.486, 6.326, 19.83], [9.978, 6.313, 22.002], [9.606, 5.052, 15.735], [8.609, 6.316, 23.471], [6.166, 9.811, 23.538], [7.311, 8.064, 23.105], [8.562, 4.565, 21.518], [8.598, 8.339, 19.402], [0.912, 2.813, 23.54], [8.608, 9.816, 23.481], [3.308, 1.06, 21.532], [8.706, 9.126, 17.519], [10.124, 9.04, 16.217], [3.915, 8.415, 17.786], [7.314, 1.062, 23.109], [9.974, 9.816, 22.006], [3.356, 2.808, 23.489], [5.788, 9.215, 18.309], [2.467, 9.708, 17.088], [5.836, 4.564, 21.719], [6.167, 2.816, 23.534], [0.915, 6.31, 23.534], [1.61, 8.898, 15.314], [8.607, 2.814, 23.474], [7.541, 7.519, 16.182], [3.308, 4.559, 21.532], [3.719, 1.07, 19.349], [0.59, 1.064, 21.724], [6.168, 6.315, 23.532], [6.968, 7.537, 18.253], [7.182, 9.681, 19.853], [-0.099, 1.855, 15.691], [5.953, 4.612, 13.961], [5.688, 9.615, 14.313], [3.496, 0.905, 17.274], [7.792, 5.694, 15.503], [9.864, 1.515, 12.233], [1.546, 3.998, 12.282], [4.838, 4.664, 19.214], [4.02, 4.483, 17.787], [1.245, 8.062, 17.823], [6.14, 2.936, 13.52], [2.168, -0.448, 19.184], [2.327, 3.142, 17.101], [7.225, 2.693, 20.048], [2.863, 1.44, 11.196], [5.8, 7.34, 14.398], [9.737, 0.363, 15.07], [7.341, 1.082, 19.561], [0.617, 0.095, 17.184], [9.28, 9.829, 13.026], [2.24, 7.812, 12.906], [1.56, 1.72, 12.808], [9.507, 3.107, 14.973]]}, "run_times": ["melt and quench of 2 cells with the learned potential PET-MAD, 64 runs (168 atoms): 2,280 to 5,525 s each on 4 vCPUs (AMD EPYC, Intel Xeon).", "r²SCAN relaxation, 128 runs (168 atoms): 89 to 735 s each on 16 vCPUs (AMD EPYC, Intel Xeon).", "HSE06 single point, 4 runs (168 atoms): 454 to 712 s each on 16 vCPUs (AMD EPYC)."]}